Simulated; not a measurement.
{"formula": "Y2ScRu2", "space_group": "Immm", "property": "electric field gradients and quadrupole couplings", "method": {"name": "r²SCAN", "program": "dft", "known_error": "In our tests on 74 crystals, 83 quadrupole couplings of various elements lay typically 10% from the measured ones, and within 25% four times in five, though small ones can be far off."}, "notes": ["The gradients are for atoms at rest. Vzz is the tensor's principal value of largest size. A coupling is the size of eQVzz/h, for the isotope's tabulated quadrupole moment Q (Stone, IAEA, INDC(NDS)-0833, 2021)."], "caution": "Some of these results are doubtful; see the notes after them.", "values": {"sites": {"Y": {"Vzz_1e21_V_per_m2": -3.84, "asymmetry": 0.14}, "Sc": {"Vzz_1e21_V_per_m2": 4.93, "asymmetry": 0.25, "Vzz_axis": "along c", "isotope": "45Sc", "quadrupole_coupling_size_MHz": 26.2, "highest_NQR_line_MHz": 5.58}, "Ru": {"Vzz_1e21_V_per_m2": -7.56, "asymmetry": 0.64, "isotope": "101Ru", "quadrupole_coupling_size_MHz": 84.1, "highest_NQR_line_MHz": 23.6}}}, "structure": {"cell": {"a": 4.12, "b": 5.966, "c": 8.741}, "sites": [["Y", "4i", 0, 0, 0.2999], ["Sc", "2b", 0, 0.5, 0.5], ["Ru", "4g", 0, 0.2765, 0]], "relaxed_in": "r²SCAN", "starting_structure": "a calculated one from the Alexandria database"}, "ground_state": {"method": "r²SCAN", "program": "dft", "energy_above_hull_meV_per_atom": 45, "magnetic_order": "none"}, "notes_on_the_results": {"notes": ["At Y and Ru, a coarser mesh of k-points may change the gradient by up to a quarter, or by 0.04 × 10²¹ V/m² where it is small."]}, "run_times": {"this_property": ["r²SCAN single point with electric field gradients (5 atoms, 4,000 k-points): 14 s on 16 vCPUs (AMD EPYC).", "r²SCAN single point with electric field gradients (5 atoms, 1,728 k-points): 26 s on 4 vCPUs (AMD EPYC).", "Together these used 5.5 vCPU-minutes."]}}